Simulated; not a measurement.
{"formula": "LaMgAuGe2", "space_group": "I-4m2", "property": "Mössbauer parameters", "of": {"nucleus": "197Au"}, "method": {"name": "r²SCAN", "program": "dft", "known_error": "Those of linear gold(I) were 11 to 38% too small, and those of square-planar gold(III) up to 1.9 mm/s off, most of all where the measured one is near zero."}, "notes": ["Spin–orbit coupling is left out, which can move the gradients at and beside Au. In our tests it moved some heavy elements' by next to nothing, and Bi's in Bi₂Se₃ by over half.", "The line was fitted to shifts from −1.47 to +2.45 mm/s, so one outside that range may be further off."], "values": {"sites": {"Au": {"isomer_shift_mm_per_s": null, "quadrupole_splitting_mm_per_s": -0.39, "Vzz_1e21_V_per_m2": -3.68, "asymmetry": 0, "Vzz_axis": "along c"}}}, "structure": {"cell": {"a": 4.327, "c": 11.309}, "sites": [["La", "2a", 0, 0, 0], ["Mg", "2c", 0, 0.5, 0.25], ["Au", "2d", 0, 0.5, 0.75], ["Ge", "4e", 0, 0, 0.3899]], "relaxed_in": "r²SCAN", "starting_structure": "a calculated one from the Open Quantum Materials Database"}, "ground_state": {"method": "r²SCAN", "program": "dft", "energy_above_hull_meV_per_atom": 20, "magnetic_order": "none"}, "notes_on_the_results": {"notes": ["The parameters are for atoms at rest. Velocities are for the γ ray of 77.3 keV. The splitting has the sign of eQVzz, for the ground level's tabulated quadrupole moment Q of +547 mb (Stone, IAEA, INDC(NDS)-0833, 2021).", "At Au the isomer shift comes out as +2.52 mm/s.", "By Löwdin's projections in the DFT code, Au's d orbitals hold 9.63 electrons, and dxy + dx²−y² − (dxz + dyz)/2 − dz² is +0.03, with z along the axis of Vzz. These counts move charge from anions to cations, so they compare only between sites with like neighbours, and to about 0.03 electron. A positive imbalance makes Vzz more positive, but uneven p orbitals, which aren't counted, often outweigh it.", "The isomer shift is against a source in Pt, from the density at the nucleus by a straight line that is fitted to the measured shifts of 12 sites. It misses those by nearly a fifth of their range, so the shift isn't given as a value."]}, "run_times": {"this_property": ["r²SCAN single point with electric field gradients (5 atoms, 4,000 k-points): 2.1 min on 4 vCPUs (Intel Xeon).", "r²SCAN single point with electric field gradients on a coarser k-mesh as a check (5 atoms, 1,728 k-points): 26 s on 4 vCPUs (Intel Xeon).", "r²SCAN single point (5 atoms, 864 k-points): 21 s on 4 vCPUs (AMD EPYC).", "Together these used 11 vCPU-minutes."]}}